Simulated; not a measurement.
{"formula": "CuMn3O8", "space_group": "R-3m", "property": "relaxed structure and formation energy", "method": {"name": "r²SCAN+U+rVV10 (U = 1.7 eV on Mn)", "program": "dft", "known_error": "On oxides and halides with a U in our tests, it missed measured formation enthalpies by 0.03 eV per atom and volumes by 2% on average. Its competing phases and elements may have used any of our builds. Put on one zero, their energies agreed within 0.13 meV per atom in nine of ten, but about one magnetic run in fifty ended in another state."}, "notes": ["A learned potential took the relaxation's first steps, and DFT finished it. No distortion of lower symmetry was looked for, except any that an order of spins or orbitals brings, so the crystal may be unstable against one.", "The hull is built from a list of measured and predicted phases of these elements, in the same method. Most of those were relaxed by a learned potential and then loosely by DFT, which in a few left the potential's cell as it was.", "The energies of the metals with a U, and of O₂, F₂ and Cl₂, each have a shift that is fitted to measured formation enthalpies.", "The states at the Fermi level are averaged over about 0.1 eV.", "A label such as O1 counts that element's sites, in the structure's order.", "The formation energy is relative to fcc Cu, Mn's fitted energy and O₂'s fitted energy.", "r²SCAN binds monovalent Cu in oxides too weakly against divalent Cu and the metal, by about 0.1 eV for each Cu atom in our test against measurement. So it makes Cu₂O unstable against CuO and Cu, though the real one is stable.", "r²SCAN+U+rVV10 can choose the wrong magnetic order, or give one to a crystal that really has none."], "caution": "Some of these results are doubtful; see the notes after them.", "values": {"formation_energy_eV_per_atom": -1.382, "energy_above_hull_meV_per_atom": 149, "band_gap_eV": 0.0, "states_at_fermi_level_per_eV_per_atom": 0.15, "unenhanced_sommerfeld_coefficient_mJ_per_K2_per_mol_of_atoms": 0.35, "density_g_per_cm3": 4.76, "volume_Å3_per_atom": 10.35, "magnetic_order": "ferrimagnetic", "kind_of_order_is_decided_in_this_method": false, "net_moment_μB_per_formula_unit": 8.0, "dimensions_of_bonding": 2, "is_polar": false, "nearest_neighbours_Å": {"Mn–O": 1.9, "Cu–O": 1.92}, "neighbours": {"Cu": "6 O at 1.92 Å [CuO₆ octahedron, angles 82 to 98°]", "Mn": "6 O (4 at 1.90 and 2 at 1.91 Å) [MnO₆ octahedron, angles 82 to 98°]", "O1": "3 Mn at 1.91 Å", "O2": "2 Mn at 1.90 Å and 1 Cu at 1.92 Å"}, "shortest_distances_of_other_pairs_Å": {"Cu–Mn": 2.86, "Mn–Mn": 2.86}, "lowest_mixture_of_other_formulas": [{"formula": "MnO2", "space_group": "P4_2/mnm", "share_of_atoms": 0.75, "formation_energy_eV_per_atom": -1.849, "structure_is_from": "the Materials Project"}, {"formula": "Cu3O4", "space_group": "P2_1/c", "share_of_atoms": 0.194, "formation_energy_eV_per_atom": -0.743, "structure_is_by_analogy": true}, {"formula": "O2", "share_of_atoms": 0.056}], "energy_above_that_mixture_meV_per_atom": 149}, "structure": {"cell": {"a": 5.726, "c": 13.124}, "sites": [["Cu", "3a", 0, 0, 0], ["Mn", "9e", 0.5, 0, 0], ["O", "6c", 0, 0, 0.261], ["O", "18h", 0.1648, 0.8352, 0.5944]], "relaxed_in": "r²SCAN+U+rVV10 (U = 1.7 eV on Mn)", "before_relaxation": {"source": "a calculated one from the Alexandria database", "space_group": "R-3m", "cell": {"a": 5.853, "c": 14.647}, "sites": [["Cu", "3a", 0, 0, 0], ["Mn", "9e", 0.5, 0, 0], ["O", "6c", 0, 0, 0.2675], ["O", "18h", 0.1649, 0.8351, 0.6011]]}}, "notes_on_the_results": {"notes": ["Through its 6 O, Cu shares edges with 6 Mn. Through its 6 O, Mn shares edges with 2 Cu and 4 Mn.", "The strongest bonds, judged by their lengths, form layers, and the shortest contact between those is O–O at 2.97 Å.", "Another structure of this formula, one from the Materials Project in space group R-3m too but with its atoms arranged differently, lies 12 meV per atom above the crystal.", "The magnetic order is undecided, since the lowest states are too close to rank with confidence.", "Occupations of the d shells' natural orbitals, out of 1 for each spin, with U = 1.7 eV on Mn: Mn, majority 0.99 × 2, 0.98, 0.51 × 2 and minority 0.33, 0.32, 0.12, 0.11 × 2.", "The electrons with a U may settle in several states, and this is the lowest that a search found in this cell.", "It has no gap, as the valence and conduction bands overlap, by at least 0.30 eV.", "The crystal comes out as a metal with its U, which suits insulators: a U favours moments, and an order of charges or orbitals that would open a gap can be missed."]}, "run_times": {"relaxation_and_ground_state": ["The learned potential PET-OMat, first guess at the structure, which DFT may not use (12 atoms): 15 s on 4 vCPUs (Intel Xeon).", "r²SCAN+U+rVV10 single point, 14 runs (12 atoms): from 9 s (50 k-points, spin-polarised, light settings) to 19 s (6×6×6 k-mesh, spin-polarised, light settings) on 4 vCPUs (AMD EPYC), summing to 3.2 min.", "r²SCAN+U+rVV10 single point, 9 runs (spin-polarised, light settings): from 9 s to 34 s (both of those: 24 atoms, 108 k-points) on 16 vCPUs (AMD EPYC), summing to 2.3 min.", "r²SCAN+U+rVV10 search for the lowest filling of the orbitals, 2 runs (12 atoms, spin-polarised, light settings): 14 s (3×3×3 k-mesh) and 15 s (16 k-points) on 4 vCPUs (AMD EPYC).", "r²SCAN+U+rVV10 single point, 5 runs (12 atoms, 4×4×4 k-mesh, spin-polarised): 24 to 56 s each on 4 vCPUs (AMD EPYC), summing to 3.1 min.", "r²SCAN+U+rVV10 single point, 5 runs (spin-polarised, light settings): from 19 s (12 atoms, 6×6×6 k-mesh) to 43 s (24 atoms, 108 k-points) on 16 vCPUs (AMD EPYC), summing to 2.4 min.", "r²SCAN+U+rVV10 relaxation, 9 runs (spin-polarised): from 13 s (12 atoms, 9×9×9 k-mesh, 2 steps) to 57 s (24 atoms, 196 k-points, 9 steps) on 16 vCPUs (AMD EPYC), summing to 4.2 min.", "r²SCAN+U+rVV10 single point with band energies, 6 runs (12 atoms, 784 k-points, spin-polarised): from 14 s (bands at 13 k-points) to 26 s (bands at 343 k-points) on 16 vCPUs (AMD EPYC), summing to 2.0 min.", "Together these used 3.4 vCPU-hours."]}}